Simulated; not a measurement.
{"property": "core-level binding energies and their shifts (XPS)", "surface": "β-Si₃N₄(0001) with 6.0 OH and 6.0 NH per nm²", "species": "HfCl4 (hafnium tetrachloride), adsorbed whole. Its Hf is bonded to 1 O of the surface. It accepts 4 hydrogen bonds. Within the slab 1 O–H bond opened and 1 N–H bond formed.", "structure_from": "r²SCAN+rVV10 in our DFT code relaxed it, after a search with a learned potential. It's the lowest structure found in which the adsorbate stays whole, and its reactions, which may lead lower, weren't searched for. In that functional it lies at -1.46 eV from the clean slab and the free adsorbate.", "series": ["Core levels after adsorption of compounds of Hf on β-Si₃N₄(0001) with 6.0 OH and 6.0 NH per nm², changing the ligands", "Core levels after adsorption of the compounds MCl4 on β-Si₃N₄(0001) with 6.0 OH and 6.0 NH per nm², changing the central atom M", "Core levels after adsorption of HfCl4 on β-Si₃N₄(0001), changing how the surface is ended"], "slab": "The slab was cut from the bulk crystal, with five atomic planes. Its lowest layers are held at the bulk's places, and their cut bonds are capped with H. Its top was annealed with the learned potential PET-MAD-S 1.6, and r²SCAN+rVV10 then chose among several forms. Here its cell has 45 Si, 60 N, 36 H, 9 O, Hf and 4 Cl in all, on 1.50 nm², which makes 0.67 of the added species per nm². The crystal's own narrow channels run straight through the slab, to its held back. Its lowest empty level lies at its back. The clean face is metastable, as a rearranged form of a slab of 150 atoms lies about 5.2 eV lower in r²SCAN+rVV10.", "definition": "A binding energy is the energy that takes one electron out of that atom's core shell, with the other electrons relaxed and the nuclei held, as in the main line of an X-ray photoelectron spectrum (XPS). It counts from the clean face's vacuum level, with the substrate's own lines held where they are on the clean face, as spectra are aligned in practice. A measured spectrum counts from the sample's Fermi level, and so lies several eV lower, so it's the distances between the lines here, the substrate's included, that compare with one. A shift is this line less the other, so that a positive one is a higher binding energy. Its initial-state part is the change in the depth of the shell's Kohn–Sham level without a hole, and its final-state part is the rest, which is negative where the hole is better screened. Satellites, multiplets and vibrations are left out.", "method": "Plane-wave PAW DFT in VASP 6.6.1, in r²SCAN, HSE06 and PBEsol, all on that one structure, with a cutoff of 450 eV, real-space projectors, Gaussian smearing of 0.05 eV, the Γ point, and the Coulomb kernel cut off across the vacuum. The PAW files are Si_GW, N_GW, H, O, Hf_sv_GW and Cl_GW. Each energy is the difference of two self-consistent total energies, with and without the hole (ΔSCF). The hole is spherical and has no spin, and the rest of the core is frozen. The runs have no spin. The electron leaves the slab. Our own classical correction turns the thin slab, with a hole in every cell, into a thick solid with one hole. It treats the hole as a charge in a layered dielectric (after Komsa and Pasquarello, Phys. Rev. Lett. 110, 095505, 2013), whose permittivity is the slab's own answer to a field in r²SCAN. With a hole the bands' fillings are held, with few or no empty bands, so VASP's warnings of too few bands and of their order are expected. The energy is minimised until a step gains under 3 meV, or for at most 16 steps (twice, if those still gain over 30), in PBEsol from the ground state's orbitals, and then in each other functional from the last one's. That aims at the state which grows out of the ground state, though where the hole pulls an empty level down, electrons can drift into it. Charges are Bader's, from critic2, and count the hole's own. They're only a rough guide to a shift, since a hole makes its atom's basin swell, and the border between two atoms of one element moves easily. So a species' gain of Bader electrons overstates what the hole draws from the slab, most of all where its atom is bonded to the surface. A bond here is a distance within about 0.4 Å of the sum of two covalent radii.", "scale": "The calculation gives only differences, so each functional is made to match one measured line of each element, which no shift depends on: Hf 4f7/2 at 14.2 eV from the Fermi level in hafnium (as given by the X-Ray Data Booklet), with HSE06 made to match r²SCAN on HfCl4 gas instead; Cl 2p3/2 at 207.39 eV in HCl gas (as given by Beach, 1985); O 1s at 539.9 eV in H2O gas (as given by Ozaki et al., 2016); N 1s at 405.52 eV in NH3 gas (as given by Jana and Herbert, 2023); Si 2p3/2 at 107.1 eV in SiH4 gas (our estimate from the 107.3 eV that Ozaki et al., 2016 give for Si 2p, which we take for the doublet's centre). ", "known_errors": "Our lab check was on OH, water and small molecules on oxides, half of them on TiO₂. r²SCAN missed 14 measured shifts between two lines of one element in one sample by 0.30 eV on average, or 11% of their mean size (HSE06 by 0.31 eV and PBEsol by 0.29 eV), and by 1.1 at most, and had the right sign in 14 of the 14 of 0.2 eV or more. It missed 4 distances between lines of unlike elements by 0.34 eV on average, or 0.16% (HSE06 by 0.26 eV and PBEsol by 0.53 eV), and by 0.5 at most. That met our own marks. It had no case like this one, with such a species on this sort of substrate, so these values' errors may be larger. A transition metal's own line in a compound is less sure: r²SCAN missed 6 measured shifts of Ti, Cr, Fe and Co between gases by 0.45 eV on average, or 18% (HSE06 by 0.30 eV). The scale of Hf is set in a metallic crystal, and carries over to other materials less well. On such scales r²SCAN's binding energies of gases were off from measurements by -0.1 to +0.1 eV for Sn, -1.2 to -0.3 eV for Ti, -1.1 to -0.3 eV for Cr, +0.3 to +0.4 eV for Fe and +0.2 to +0.9 eV for Co (at most 0.3%), and no other element was tested. A distance between such a line and another element's has that error too, and shifts between like compounds should be surer. On the molecules by which we chose the PAW files, r²SCAN's shifts differed on average from those of all-electron PySCF, whose whole core relaxes, by 0.04 eV for Hf (2%; 3 molecules; 0.25 eV in the final-state part alone), 0.09 eV for Cl (3%; 7 molecules; 0.03 eV in the final-state part alone), 0.03 eV for O (2%; 8 molecules; 0.05 eV in the final-state part alone), 0.04 eV for N (1%; 8 molecules; 0.02 eV in the final-state part alone) and 0.18 eV for Si (7%; 6 molecules; 0.11 eV in the final-state part alone). In tests on a few insulators and semiconductors, a line moved by 0.03 eV on average and 0.16 at most with the holes twice as far apart, at the same coverage (21 holes, in PBEsol); by 0.03 eV on average and 0.10 at most with a thicker slab (9 holes, in PBEsol); by 0.01 eV on average and 0.08 at most with a finer k-mesh (15 holes, in PBEsol); by 0.03 eV on average and 0.13 at most with a cutoff of 600 eV and exact projectors (9 holes, in r²SCAN). Between our thin slabs of one compound, the distance of the substrate's own lines from each other varies by up to about 0.4 eV (0.7 in SrTiO₃). No shift of a surface species from a free molecule was checked against measurements, and such a one also has the error of the face's vacuum level. The lines are for this coverage, and include the field of the species in the other cells. In three PBEsol tests outside metals, a quarter of the coverage moved a line by 0.14 to 0.37 eV, or 14 to 27% of the species' change to the vacuum level. A line also depends on its structure: bonds 0.02 Å shorter moved one molecule's Hf 4f by 0.22 eV.", "substrate": {"about": "Its own lines are of a hole on one atom near the clean slab's middle, which is only 4 Å under its outermost atoms, moved by their initial-state shifts to the mean of that element's atoms there.", "binding_energy_eV": {"Si 2p3/2": {"r²SCAN": 107.09, "HSE06": 107.14, "PBEsol": 106.93}, "N 1s": {"r²SCAN": 402.82, "HSE06": 402.9, "PBEsol": 402.92}}, "standard_deviation_of_those_atoms'_levels_in_r²SCAN_eV": {"Si": 0.03, "N": 0.1}, "electronic_permittivity_in_the_slab's_middle_in_r²SCAN": 4.0, "change_of_the_vacuum_level_from_the_clean_face's_in_r²SCAN_eV": 0.42}, "lines": [{"line": "Hf 4f7/2", "atom": "Hf1", "which_is": "Hf in HfCl4, bonded to 4 Cl, and to O of the surface", "atoms_like_it_with_itself": 1, "bond_lengths_ang": {"Cl": [2.33, 2.34, 2.45, 2.5], "surface O": [1.96]}, "height_over_the_clean_face's_outermost_heavy_atom_ang": 1.9, "binding_energy_eV": {"r²SCAN": 22.89, "HSE06": 22.88, "PBEsol": 22.48}, "shifts": [{"from": "free HfCl4's Hf bonded to 4 Cl", "eV": {"r²SCAN": -1.38, "HSE06": -1.38, "PBEsol": -1.4}, "initial-state_part_in_r²SCAN_eV": -0.42, "final-state_part_in_r²SCAN_eV": -0.96}], "in_r²SCAN": {"bader_charge_without_and_with_the_hole_e": [2.44, 2.47], "species'_gain_of_bader_electrons_with_the_hole": 0.25, "correction_for_the_hole's_images_already_included_eV": 2.39}}, {"line": "Cl 2p3/2", "atom": "Cl2", "which_is": "Cl in HfCl4, bonded to Hf", "atoms_like_it_with_itself": 4, "bond_lengths_ang": {"Hf": [2.45]}, "hydrogen_bonds": ["accepted from N, 2.60 Å from the H", "accepted from O, 2.35 Å from the H"], "height_over_the_clean_face's_outermost_heavy_atom_ang": 1.9, "binding_energy_eV": {"r²SCAN": 204.39, "HSE06": 204.38, "PBEsol": 204.43}, "shifts": [{"from": "free HfCl4's Cl bonded to Hf", "eV": {"r²SCAN": -1.74, "HSE06": -1.77, "PBEsol": -1.71}, "initial-state_part_in_r²SCAN_eV": -0.72, "final-state_part_in_r²SCAN_eV": -1.02}], "in_r²SCAN": {"bader_charge_without_and_with_the_hole_e": [-0.68, 0.05], "species'_gain_of_bader_electrons_with_the_hole": 0.13, "range_of_the_like_atoms'_initial-state_shifts_from_this_one_eV": [-0.12, 0.01], "correction_for_the_hole's_images_already_included_eV": 2.37}}, {"line": "O 1s", "atom": "O3", "which_is": "surface O bonded to Si, and to Hf of the species", "atoms_like_it_with_itself": 1, "bond_lengths_ang": {"Si": [1.63], "species Hf": [1.96]}, "hydrogen_bonds": ["accepted from N, 1.87 Å from the H"], "height_over_the_clean_face's_outermost_heavy_atom_ang": 0.0, "binding_energy_eV": {"r²SCAN": 537.0, "HSE06": 536.98, "PBEsol": 537.06}, "in_r²SCAN": {"bader_charge_without_and_with_the_hole_e": [-1.47, -0.86], "correction_for_the_hole's_images_already_included_eV": 2.19}}, {"line": "N 1s", "atom": "N4", "which_is": "surface N bonded to 2 H and 2 Si", "atoms_like_it_with_itself": 1, "bond_lengths_ang": {"H": [1.03, 1.03], "Si": [1.84, 1.84]}, "hydrogen_bonds": ["donated to O, 2.03 Å from the H", "donated to O, 1.87 Å from the H"], "height_over_the_clean_face's_outermost_heavy_atom_ang": -1.3, "binding_energy_eV": {"r²SCAN": 405.85, "HSE06": 405.95, "PBEsol": 405.73}, "shifts": [{"from": "the substrate's own line", "eV": {"r²SCAN": 3.03, "HSE06": 3.05, "PBEsol": 2.81}, "initial-state_part_in_r²SCAN_eV": 2.39, "final-state_part_in_r²SCAN_eV": 0.64}], "in_r²SCAN": {"bader_charge_without_and_with_the_hole_e": [-1.79, -1.53], "correction_for_the_hole's_images_already_included_eV": 2.02}}], "agreement_of_the_functionals": {"shifts_whose_sign_they_agree_on": 3, "shifts_whose_sign_they_disagree_on": 0, "their_mean_span": "0.10 eV, or 5% of the shifts' mean size"}, "clean_face's_top_atoms'_binding_energies_in_r²SCAN_eV": ["O bonded to H and Si, 0.0 Å deep: 537.84", "N bonded to H and 2 Si, 1.4 Å deep: 403.61", "N bonded to 3 Si, 1.2 Å deep: 402.98", "N bonded to 3 Si, 2.8 Å deep: 403.04"], "structure": {"about": "In Å, with z along the outward normal. The atoms with lines are numbered, and the rest of the species and the slab's nearest atoms follow.", "cell_ang": [[13.158, 0.0, 0.0], [-6.579, 11.395, 0.0], [0.0, 0.0, 22.0]], "atoms": ["Hf1 0.00 0.00 0.00", "Cl2 2.11 1.24 0.00", "O3 -0.08 0.12 -1.96", "N4 0.01 -2.31 -3.21", "Cl 1.06 -1.97 0.68", "Cl -2.17 -1.24 -0.16", "Cl -1.04 1.60 1.34", "H 0.84 -2.52 -2.63", "H -0.46 -1.58 -2.66", "Si -0.57 0.99 -3.25", "Si 0.58 -1.42 -4.73", "Si -1.04 -3.82 -3.23", "H -2.04 -3.02 -1.34", "H -3.68 -0.32 -1.40", "H 2.12 3.31 -1.13", "H 2.21 0.64 -2.53", "H 4.08 0.70 -1.65", "N 0.09 2.56 -3.13", "N -0.16 0.12 -4.70", "N 0.11 -5.06 -3.18", "N -2.25 1.13 -3.32", "N -1.90 -3.64 -4.71", "O -1.95 -3.81 -1.90", "N 2.28 -1.25 -4.57", "N 0.08 -2.27 -6.15", "O 2.17 -3.91 -1.97", "H -2.70 1.55 -2.51", "Si 1.80 -4.84 -3.26", "N 2.47 1.23 -3.31", "O -4.45 -0.08 -1.96", "O 2.27 3.73 -1.99"]}, "run_times": ["the ground state of a slab in VASP, in PBEsol and then r²SCAN and then HSE06, with its answer to a field (155 atoms): 1,902 s on 16 vCPUs (AMD EPYC).", "a core hole of a slab in VASP, in PBEsol and then r²SCAN and then HSE06, 4 runs (155 atoms): 829 to 1,431 s each on 16 vCPUs (AMD EPYC, Intel Xeon)."]}